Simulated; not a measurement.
{"formula": "NaSr3BiO6", "space_group": "R-3c", "property": "Seebeck coefficient against doping and temperature", "of": {"carriers": "holes"}, "method": {"name": "Boltzmann equation at a constant relaxation time, on r²SCAN's bands with spin–orbit coupling", "program": "The DFT code and BoltzTraP2 26.3.1", "known_error": "In our only tests with gaps over 1 eV in r²SCAN, on three oxides and TiCoSb, whose gaps reach 2.2 eV, it fell short of all 14 measured coefficients, typically by a third."}, "notes": ["BoltzTraP2 interpolated the bands from 88 k-points that symmetry leaves distinct, and misses further points near the edges by about 4 meV.", "Each mass is that of one parabolic band with as many holes and the same conductivity or Seebeck coefficient.", "The values without an axis are for grains of all orientations side by side.", "While one sign of carrier conducts, the coefficient depends on how the relaxation time changes with energy, and not on its length. The second set of values has scattering in proportion to the density of states, which in doped crystals missed measurements by more, nearly always falling short, and sometimes had the wrong sign.", "Doping only moves the Fermi level in the static crystal's bands, which is crude at 10²¹ per cm³. Phonon drag and polarons are left out, and whether the crystal can be so doped or so heated isn't calculated.", "The remaining notes are on the crystal's structure and ground state.", "The gap in r²SCAN is typically 20 to 30% too narrow, by our tests."], "caution": "Some of these results are doubtful; see the notes after them.", "values": {"net_doping_per_cm3": [1e+18, 1e+19, 1e+20, 1e+21], "seebeck_coefficient_microvolt_per_K": {"300 K": [722, 523, 327, 146], "600 K": [803, 605, 407, 212], "900 K": [846, 647, 449, 252]}, "seebeck_coefficient_with_scattering_by_density_of_states_microvolt_per_K": {"300 K": [649, 451, 255, 77], "600 K": [746, 547, 350, 158], "900 K": [800, 601, 403, 208]}, "seebeck_coefficient_by_axis_microvolt_per_K": {"a": {"300 K": [731, 533, 337, 154], "600 K": [807, 608, 410, 214], "900 K": [846, 648, 450, 252]}, "c": {"300 K": [705, 507, 311, 131], "600 K": [796, 598, 400, 207], "900 K": [844, 645, 447, 251]}}, "conductivity_over_relaxation_time_1e18_per_ohm_m_s": {"300 K": [0.0084, 0.084, 0.83, 6.9], "600 K": [0.0049, 0.049, 0.49, 4.4], "900 K": [0.0034, 0.034, 0.33, 3.1]}, "conductivity_over_relaxation_time_by_axis_1e18_per_ohm_m_s": {"a": {"300 K": [0.0079, 0.079, 0.78, 6.8], "600 K": [0.0049, 0.049, 0.48, 4.4], "900 K": [0.0034, 0.034, 0.33, 3.1]}, "c": {"300 K": [0.0095, 0.095, 0.93, 7.2], "600 K": [0.0051, 0.05, 0.5, 4.4], "900 K": [0.0034, 0.034, 0.34, 3.1]}}, "fermi_level_below_the_valence_band_top_eV": {"300 K": [-0.16, -0.1, -0.04, 0.04], "600 K": [-0.38, -0.26, -0.14, -0.02], "900 K": [-0.63, -0.45, -0.27, -0.08]}, "conductivity_mass_in_electron_masses": {"300 K": [3.3, 3.3, 3.4, 4.1], "600 K": [5.7, 5.7, 5.8, 6.4], "900 K": [8.4, 8.4, 8.4, 9.0]}, "seebeck_mass_in_electron_masses": {"300 K": [5.9, 5.9, 5.9, 5.9], "600 K": [5.5, 5.5, 5.5, 5.3], "900 K": [5.1, 5.1, 5.1, 5.0]}, "highest_power_factor_over_relaxation_time_1e10_W_per_m_K2_s": {"300 K": 15, "600 K": 20, "900 K": 20}, "doping_at_that_power_factor_per_cm3": {"300 K": 7e+20, "600 K": 1e+21, "900 K": 1e+21}, "seebeck_coefficient_at_that_power_factor_microvolt_per_K": {"300 K": 171, "600 K": 212, "900 K": 252}, "gap_of_these_bands_eV": 2.55}, "structure": {"cell": {"a": 9.955, "c": 11.739}, "sites": [["Na", "6a", 0, 0, 0.25], ["Sr", "18e", 0.3501, 0, 0.25], ["Bi", "6b", 0, 0, 0], ["O", "36f", 0.0297, 0.1868, 0.397]], "relaxed_in": "r²SCAN", "starting_structure": "a calculated one from the Materials Project"}, "ground_state": {"method": "r²SCAN", "program": "dft", "energy_above_hull_meV_per_atom": 0, "magnetic_order": "none"}, "notes_on_the_results": {"notes": ["The bands have a gap of 2.55 eV, against a gap of 2.52 eV without spin–orbit coupling.", "Within 0.3 eV of their top, the valence bands have maxima at the zone-boundary point k = (0.5, 0.5, 0) (3 valleys), at the zone-boundary point k = (0, 1, 0.5) (one valley, 0.06 eV lower), at a point near k = (0, 0, 1.15) (2 valleys, 0.12 eV lower), at the zone-boundary point k = (0, 1, 0.5) (one valley, 0.27 eV lower) and further off at other points. Here k is in the reciprocal axes of the conventional cell. Valleys with a barrier of under 15 meV between them count as one.", "The highest power factor is sought among the dopings of 10¹⁷ to 10²¹ per cm³ that give the coefficient the carriers' own sign, and leave the Fermi level within 0.5 eV of the gap. At 600 and 900 K it is still rising at one of those limits."]}, "run_times": {"this_property": ["r²SCAN+SOC single point with band energies, 3 runs (22 atoms, 32 k-points): from 17 s (bands at 16 k-points) to 88 s (bands at 89 k-points) on 16 vCPUs, summing to 2.8 min.", "BoltzTraP2, band interpolation and Boltzmann transport (22 atoms, 23 bands, 88 irreducible k-points): 7 s on 4 vCPUs (AMD EPYC).", "BoltzTraP2, band interpolation and search for valleys (22 atoms, 23 bands, 88 irreducible k-points): 3 s on 4 vCPUs (AMD EPYC).", "Together these used 45 vCPU-minutes."]}}